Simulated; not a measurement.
{"formula": "Na2LiInBr4", "space_group": "Cmcm", "property": "orbital make-up of the electronic states", "method": {"name": "r²SCAN+rVV10, with Löwdin's projections of the states", "program": "our DFT code", "known_error": "In our tests on 61 crystals, our DFT code and VASP agreed within 0.05 eV on a centre and 1 point on a share nine times in ten, but another choice of orbitals often changes a share by 10 to 60% of itself, and typically moves a centre by 0.1 eV, or by 0.3 for an early metal's d and 0.7 for a metal's p."}, "notes": ["Our DFT code projects the states on free atoms' orbitals, made orthogonal by Löwdin's method, and our own script averages over energy, so counts and shares are approximate.", "A shell's centre is the mean energy of the middle 80% of its filled states, over all its element's atoms, and its marks are the means around their 10% and 90% points. Its count includes its share of the bonds, so a formally empty shell has one too.", "Energies are from the valence-band top, and states are counted down to −17 eV. A shell may have gaps between its marks, so its centre is a mean and needn't be a level. Weight in a distant band can pull a mark far out, and the centre too.", "The shares of the highest filled and the lowest empty state are means over any states that are degenerate with them. Those within 0.3 eV can differ, since a flatter band nearby can outweigh that state.", "The rest of the states lies in shells that aren't named, such as most elements' outer s, or in no orbital, as between the atoms. Most metals' empty p shells aren't projected on, so their neighbours' counts and shares take in part of that weight.", "These states are calculated without spin–orbit coupling, which would split Br 4p and In 5p.", "The remaining notes are on the crystal's structure and ground state.", "The gap of a halide in r²SCAN+rVV10 is typically 25 to 35% too narrow, by our tests."], "values": {"filled_shells": {"In 5s": {"electrons_per_atom": 1.9, "centre_eV": -2.05, "lower_mark_eV": -4.0, "upper_mark_eV": -0.1}, "In 5p": {"electrons_per_atom": 0.8, "centre_eV": null, "lower_mark_eV": null, "upper_mark_eV": -1.5}, "Br 4p": {"electrons_per_atom": 5.6, "centre_eV": -1.89, "lower_mark_eV": -3.1, "upper_mark_eV": -0.9}}, "shares_within_0.3_eV_of_the_valence_band_top_percent": {"Br 4p": 54, "In 5s": 43, "the rest": 3}, "shares_within_0.3_eV_of_the_conduction_band_bottom_percent": {"In 5p": 72, "Br 4p": 11, "the rest": 16}, "shares_of_the_highest_filled_state_percent": {"Br 4p": 55, "In 5s": 43, "the rest": 2}, "shares_of_the_lowest_empty_state_percent": {"In 5p": 72, "Br 4p": 13, "the rest": 15}}, "structure": {"cell": {"a": 4.229, "b": 14.342, "c": 14.5}, "sites": [["Na", "8f", 0, 0.3727, 0.0505], ["Li", "4c", 0, 0.8436, 0.25], ["In", "4c", 0, 0.119, 0.25], ["Br", "4a", 0, 0, 0], ["Br", "4c", 0, 0.436, 0.25], ["Br", "8f", 0, 0.2627, 0.6167]], "relaxed_in": "r²SCAN+rVV10", "starting_structure": "a calculated one from the Alexandria database"}, "ground_state": {"method": "r²SCAN+rVV10", "program": "our DFT code", "energy_above_hull_meV_per_atom": 40, "magnetic_order": "none"}, "notes_on_the_results": {"notes": ["Part of In 5p lies far down, among the s bands, which pull its lower mark down to −14.2 eV, and can pull its centre too, which comes out at −3.86 eV, so neither is given as a value."]}, "run_times": {"this_property": ["Our DFT code, r²SCAN+rVV10 single point with density of states (16 atoms, 108 k-points, 784-point k-mesh for the density of states): 57 s on 16 vCPUs (Intel Xeon)."]}}